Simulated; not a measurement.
{"formula": "YOs2", "space_group": "P6_3/mmc", "property": "relaxed structure and ground state", "method": {"name": "PBE+D3", "program": "dft", "in_general": "The crystal is relaxed with density functional theory in a plane-wave PAW code, using PBE+D3, with spin. That is PBE, a GGA functional, with the D3(BJ) correction for dispersion forces. DFT starts from a learned potential's guess (PET-MAD or PET-OMat) where that lies near the starting structure, and from the starting structure too where the guess goes far. A few collinear magnetic orders are tried wherever a moment survives, and the relaxation keeps the starting symmetry unless such an order lowers it. All this is at 0 K, for perfectly ordered crystals, without zero-point energy, spin–orbit coupling or a Hubbard U."}, "values": {"volume_Å3_per_atom": 17.69, "density_g_per_cm3": 14.69, "formation_energy_eV_per_atom": -0.294, "band_gap_eV": 0.0, "magnetic_order": "none"}, "structure": {"cell": {"a": 5.279, "c": 8.795}, "sites": [["Y", "4f", "1/3", "2/3", 0.0654], ["Os", "2a", 0, 0, 0], ["Os", "6h", 0.8285, 0.657, 0.25]], "relaxed_in": "PBE+D3", "starting_structure": "a calculated one from the Materials Project", "before_relaxation": {"space_group": "P6_3/mmc", "cell": {"a": 5.278, "c": 8.931}, "sites": [["Y", "4f", "1/3", "2/3", 0.0657], ["Os", "2a", 0, 0, 0], ["Os", "6h", 0.8288, 0.6576, 0.25]]}}, "notes_on_the_results": {"notes": ["Relaxed YOs₂: space group P6_3/mmc, 12 atoms in the primitive cell, 17.69 Å³ per atom, 14.69 g/cm³", "Neighbours: Y has 12 Os (9 at 3.10 and 3 at 3.14 Å) and 4 Y (1 at 3.25 and 3 at 3.26 Å). Os1 has 6 Os at 2.70 Å and 6 Y at 3.10 Å [icosahedron]. Os2 has 6 Os (2 at 2.56, 2 at 2.70 and 2 at 2.72 Å) and 6 Y (4 at 3.10 and 2 at 3.14 Å) [icosahedron].", "Formation energy: −0.294 eV per atom, from hcp Y (space group P6_3/mmc) and hcp Os (space group P6_3/mmc).", "Magnetism: no moments. No lower state came from starting with parallel or opposed spins.", "Band gap (PBE+D3): none, so it is a metal. The density of states at the Fermi level, averaged over about 0.1 eV, is 1.07 per eV per atom."]}, "run_times": {"this_calculation": ["PBE+D3 single point, 16 runs (12 atoms): from 4 s (192 k-points, light settings) to 59 s (196 k-points, spin-polarised, light settings) on 4 vCPUs, summing to 5.2 min.", "PBE+D3 single point, 3 runs (spin-polarised, light settings): from 11 s (12 atoms, 196 k-points) to 20 s (24 atoms, 96 k-points) on 16 vCPUs, summing to 51 s.", "PBE+D3 relaxation (12 atoms, 245 k-points, 7 steps): 25 s on 4 vCPUs (AMD EPYC).", "PBE+D3 relaxation (12 atoms, 600 k-points, 6 steps): 10 s on 16 vCPUs (AMD EPYC).", "PBE+D3 single point with band energies (12 atoms, 320 k-points, bands at 112 k-points): 44 s on 4 vCPUs (Intel Xeon).", "s-dftd3, D3 dispersion energies at several volumes (12 atoms): 1 s on 4 vCPUs (AMD EPYC).", "Together these used 42 vCPU-minutes."]}}